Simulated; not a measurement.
{"material": "Lu on CdS(0001)", "family": "semiconductors under one contact", "design": {"semiconductor": "CdS", "face": "(0001)", "contact": "Lu"}, "name": "Lu on CdS(0001)", "semiconductor": "CdS", "semiconductor_face": "(0001)", "contact": "Lu", "contact_structure": "hcp", "contact_space_group": "P6_3/mmc", "spin": "none, so any magnetic order is left out", "terminating_element": null, "segregated_element": null, "method": "Periodic cells of alternating semiconductor and contact, each with two interfaces and its own orientation of the contact, which takes the strain. The learned potential PET-MAD chose each cell's endings and arrangement. Our DFT code then relaxed all but the semiconductor's middle in r²SCAN (PAW, 480 eV). That build's own runs of the bulk crystals set its energies and levels against tables of the crystals' lattices, energies of formation and HSE06 band edges. Those tables and the comparison with measurements were made beforehand, with older builds of our DFT code. A barrier joins r²SCAN's Fermi level to the bulk's HSE06 band edges through the electrostatic potential in that middle, with spin–orbit coupling in the valence edge. It is the named face's, and the interface energy is the mean of that face's and the opposite one's. The interface energy is against the bulk semiconductor and the strained contact, whose strain energy is the learned potential's, at the chemical potentials given, which are in the middle of any range that is left free, and against the pure element for any added atoms. That with no reservoir has each cell at the potentials that favour it least, of those that the two crystals allow. A relaxation has settled once its forces are under 0.12 eV/Å and the next step promises under 0.03 eV, or once they are under 0.35 eV/Å and two steps have gained under 0.03 eV.", "check_against_measurements": {"summary": "The calculated electron barriers were compared with 84 published values, for cleanly laid metals and a few silicides on 16 semiconductors, and their difference between two semiconductors under one contact was 0.42 eV off (root mean square), or 0.38 eV without two partly finished cases. Diamond, SiC, GaN and ZnO were then set aside, as their barriers had been 0.6 to 1.2 eV off in separate checks of changing the contact, and on the other eleven it was 0.30 eV off, against 0.58 eV for predicting none, with barriers that were 0.16 eV too low on average, and nearly 0.4 eV on ZnS, ZnTe and CdTe. The difference between two contacts on one III–V crystal was worse than predicting none, and so was that between two nitrides or other such compounds on Si or Ge. On Ge, counting a later comparison, six of the seven contacts that were calculated under 0.35 eV measure 0.49 to 0.60. The ordered alloys, InAs, GaSb, AlSb, AlP, BP, BAs, BeTe, CdSe, the polar faces of CdS, compound contacts on any of these but Si and Ge, hole barriers, interface energies and the effect of changing the face are unchecked.", "properties": {"electron barrier": {"bar": "missed, with an error in a change of 0.42 eV, against a bar of 0.40 and 1.50 for predicting no change, once two partly finished cases are counted", "least_change_taken_as_resolved": "0.45 eV"}}, "failed": {"a barrier's change between two contacts on one III–V crystal": "an error in a change of 0.22 eV, against a bar of 0.40 and 0.17 for predicting no change", "a barrier's change between two nitrides or other such compounds on Si or Ge": "an error in a change of 0.36 eV, against a bar of 0.40 and 0.26 for predicting no change"}}, "notes": ["on this polar face the barrier is rough, as the potential's slope in the semiconductor's middle is followed in a straight line to the face", "the 4f electrons of Lu are held in the core, as for a trivalent atom", "every interface is clean and at 0 K; the search lets the outer 3 to 4 Å of each crystal mix, which for a reactive metal can take up most or all of the contact, as that may be only 11 Å thick", "the search is short and can miss the lowest arrangement, and the barriers have no image lowering or band bending", "the k-mesh is shifted to leave out the zone's centre, so states at a band's very edge aren't sampled; a negative barrier means that the Fermi level lies in the band, and its size is rough", "VASP supplied the band edges' small steps from the k-mesh to the true extrema, and the spin–orbit shift", "the search could add or remove outer atoms, so the element that meets the contact needn't be the one that usually ends this face"], "caution": "Some of these results are doubtful; see the notes after them.", "electron_barrier_eV": 0.07, "hole_barrier_eV": 2.1, "hse06_band_gap_eV": 2.16, "interface_energy_J_per_m2": -4.17, "interface_energy_with_no_reservoir_J_per_m2": -3.46, "values_are": "means over the cells", "cells_without_a_result": 0, "barrier_standard_error_eV": 0.14, "barrier_standard_error_is": "from the 0.14 eV by which such a contact's cells usually scatter", "chemical_potentials_against_the_elements_eV": {"Cd": -0.81, "S": -0.81, "Lu": 0.0}, "cells": [{"contact_face": "(0001)", "contact_strains_percent": [2.7, 2.7], "area_angstrom2": 45.2, "formula": "Cd21Lu22S26", "electron_barrier_eV": 0.07, "hole_barrier_eV": 2.1, "interface_energy_J_per_m2": -4.17, "rough_electron_barrier_at_the_opposite_face_eV": 0.38, "depth_of_the_deepest_atom_whose_bonding_differs_from_the_bulks_angstrom": 6.8, "k_mesh": [4, 4, 1], "largest_force_eV_per_angstrom": 0.079, "relaxation_settled": true, "thickest_mixed_layer_angstrom": 1.8, "contact_atoms": 22, "contact_atoms_over_3.6_angstrom_from_the_semiconductors": 8, "structure_from_the_learned_potential": {"lattice_angstrom": [[0.0, 7.223, 0.0], [-6.256, -3.612, 0.0], [1.02, 4.029, 39.676]], "species": ["Lu", "Lu", "Lu", "Lu", "S", "S", "S", "S", "Lu", "Lu", "Lu", "Cd", "Cd", "Cd", "S", "S", "S", "Cd", "Cd", "Cd", "S", "S", "S", "Cd", "Cd", "Cd", "S", "S", "S", "Cd", "Cd", "Cd", "S", "S", "S", "Cd", "Cd", "Cd", "S", "S", "S", "Cd", "Cd", "Cd", "Cd", "Cd", "S", "S", "S", "Cd", "Lu", "Lu", "Lu", "S", "S", "S", "S", "Lu", "Lu", "Lu", "Lu", "Lu", "Lu", "Lu", "Lu", "Lu", "Lu", "Lu", "Lu"], "cartesian_positions_angstrom": [[-2.914, -1.566, -16.376], [-2.947, 1.974, -16.364], [-6.019, 0.231, -16.371], [-6.058, -3.429, -16.286], [-1.865, 3.842, -14.791], [-4.949, -1.502, -14.64], [-4.999, 1.949, -14.57], [-1.94, 0.183, -14.587], [-0.852, 2.038, -13.225], [-3.929, 3.827, -13.207], [-3.938, 0.252, -12.579], [-1.178, 5.328, -12.096], [-5.945, -3.205, -10.994], [-2.508, 2.654, -10.844], [-4.154, 0.037, -9.391], [-0.02, 0.02, -8.567], [-2.101, 3.592, -8.579], [-2.261, -1.117, -8.078], [-6.087, -1.081, -8.043], [-4.221, 2.217, -8.005], [-6.256, -1.204, -5.5], [-2.085, 6.019, -5.5], [-4.17, 2.408, -5.5], [-4.17, 0.0, -4.666], [0.0, 0.0, -4.666], [-2.085, 3.612, -4.666], [-4.17, 0.0, -2.112], [0.0, 0.0, -2.112], [-2.085, 3.612, -2.112], [-6.256, -1.204, -1.277], [-2.085, 6.019, -1.277], [-4.17, 2.408, -1.277], [-6.256, -1.204, 1.277], [-2.085, 6.019, 1.277], [-4.17, 2.408, 1.277], [-4.17, 0.0, 2.112], [0.0, 0.0, 2.112], [-2.085, 3.612, 2.112], [-4.17, 0.0, 4.666], [0.0, 0.0, 4.666], [-2.085, 3.612, 4.666], [-6.256, -1.204, 5.5], [-2.085, 6.019, 5.5], [-4.17, 2.408, 5.5], [-2.001, 6.05, 8.22], [-6.562, -1.197, 8.161], [-7.14, 0.602, 10.15], [-3.992, -1.193, 10.187], [-7.14, -3.003, 10.151], [-5.097, 2.417, 10.475], [-6.082, -1.197, 11.71], [-2.934, 4.239, 11.729], [-2.931, 0.59, 11.734], [-1.917, 2.417, 13.4], [-5.039, 4.223, 13.42], [-1.912, 6.026, 13.403], [-5.04, 0.607, 13.418], [-7.118, -3.016, 15.122], [-4.016, 2.416, 15.123], [-3.995, -1.194, 15.131], [-7.119, 0.625, 15.122], [-5.035, 4.241, 17.899], [-1.902, 6.048, 17.897], [-5.037, 0.635, 17.9], [-1.906, 2.437, 17.874], [-3.995, 2.435, 20.574], [-7.106, 0.64, 20.566], [-3.998, -1.154, 20.57], [-7.117, -2.974, 20.545]]}, "structure_relaxed_in_r2scan": {"lattice_angstrom": [[0.0, 7.223, 0.0], [-6.256, -3.612, 0.0], [1.009, 4.027, 39.801]], "species": ["Lu", "Lu", "Lu", "Lu", "S", "S", "S", "S", "Lu", "Lu", "Lu", "Cd", "Cd", "Cd", "S", "S", "S", "Cd", "Cd", "Cd", "S", "S", "S", "Cd", "Cd", "Cd", "S", "S", "S", "Cd", "Cd", "Cd", "S", "S", "S", "Cd", "Cd", "Cd", "S", "S", "S", "Cd", "Cd", "Cd", "Cd", "Cd", "S", "S", "S", "Cd", "Lu", "Lu", "Lu", "S", "S", "S", "S", "Lu", "Lu", "Lu", "Lu", "Lu", "Lu", "Lu", "Lu", "Lu", "Lu", "Lu", "Lu"], "cartesian_positions_angstrom": [[-2.891, -1.54, -16.448], [-2.909, 2.03, -16.469], [-6.0, 0.258, -16.45], [-6.02, -3.372, -16.416], [-1.839, 3.876, -14.866], [-4.945, -1.508, -14.764], [-4.981, 2.031, -14.714], [-1.867, 0.24, -14.729], [-0.822, 2.085, -13.295], [-3.896, 3.864, -13.278], [-3.915, 0.266, -13.032], [-1.207, 5.179, -12.013], [-5.968, -3.254, -11.054], [-2.729, 2.232, -10.892], [-4.158, 0.065, -9.208], [-0.024, 0.029, -8.606], [-2.113, 3.588, -8.805], [-2.247, -1.15, -8.078], [-6.166, -1.069, -8.055], [-4.203, 2.3, -7.986], [-6.256, -1.204, -5.5], [-2.085, 6.019, -5.5], [-4.17, 2.408, -5.5], [-4.17, 0.0, -4.666], [0.0, 0.0, -4.666], [-2.085, 3.612, -4.666], [-4.17, 0.0, -2.112], [0.0, 0.0, -2.112], [-2.085, 3.612, -2.112], [-6.256, -1.204, -1.277], [-2.085, 6.019, -1.277], [-4.17, 2.408, -1.277], [-6.256, -1.204, 1.277], [-2.085, 6.019, 1.277], [-4.17, 2.408, 1.277], [-4.17, 0.0, 2.112], [0.0, 0.0, 2.112], [-2.085, 3.612, 2.112], [-4.17, 0.0, 4.666], [0.0, 0.0, 4.666], [-2.085, 3.612, 4.666], [-6.256, -1.204, 5.5], [-2.085, 6.019, 5.5], [-4.17, 2.408, 5.5], [-1.999, 6.023, 8.235], [-6.435, -1.19, 8.211], [-7.148, 0.61, 10.141], [-4.021, -1.194, 10.17], [-7.146, -3.0, 10.133], [-5.157, 2.412, 10.502], [-6.093, -1.196, 11.722], [-2.945, 4.25, 11.729], [-2.94, 0.583, 11.721], [-1.928, 2.415, 13.356], [-5.05, 4.216, 13.367], [-1.91, 6.028, 13.362], [-5.048, 0.613, 13.373], [-7.122, -3.017, 15.08], [-4.023, 2.416, 15.085], [-4.002, -1.205, 15.086], [-7.124, 0.616, 15.087], [-5.017, 4.255, 17.859], [-1.886, 6.058, 17.872], [-5.023, 0.639, 17.875], [-1.891, 2.448, 17.822], [-3.994, 2.434, 20.566], [-7.119, 0.62, 20.572], [-3.999, -1.183, 20.574], [-7.118, -2.984, 20.547]]}}], "notes_on_the_results": {"notes": ["in cell 1 the two interfaces together are rich in the semiconductor's anions, as the search could choose among a face's endings and add atoms; a real contact with fewer to draw on could have another barrier", "at electron barriers under 0.18 eV the Fermi level is inside r²SCAN's own conduction band, whose electrons may hold the barrier up", "in its cell the two crystals have mixed, so the interface isn't abrupt: the barrier there is that of the mixed layer found, and not of the contact's own crystal and face, and the interface energy includes the heat of that reaction, as far as this thin cell and short search let it go", "the search could add or remove atoms at the chemical potentials given, as if from a reservoir, and the interface energy includes what that gained; had the two crystals been their only source, with pure elements left over, the same cells would give −3.46 J/m², or less if those elements reacted in turn", "the calculated gap is 0.2 to 0.4 eV narrower than the measured one", "the bulk lattices, and any relaxation that isn't's, with its printed forces, are from older builds, which hold a lanthanide's 4f shell in the core by other PAW files: pslibrary's, with an added f projector"]}, "run_times": ["structure search with the learned potential PET-MAD (69 atoms): 441 s on 16 vCPUs (AMD EPYC).", "r²SCAN relaxation in our DFT code (69 atoms): 119 s on 16 vCPUs (AMD EPYC).", "r²SCAN single point of a contact's cell in our DFT code (69 atoms): 78 s on 16 vCPUs (Intel Xeon).", "r²SCAN single point of the bulk semiconductor in our DFT code (4 atoms): 3 s on 16 vCPUs (Intel Xeon).", "r²SCAN single points of the bulk references in our DFT code, 3 runs (2 to 32 atoms): 3 to 17 s each on 8 vCPUs (AMD EPYC, Intel Xeon).", "r²SCAN single points of the bulk references in our DFT code (2 atoms): 5 s on 16 vCPUs (AMD EPYC)."]}